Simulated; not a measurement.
{"formula": "C4H4CaO6", "space_group": "C2/c", "property": "point defect", "of": {"defect": "Ca vacancy"}, "method": {"name": "DD-RSH-CAM supercell at one k-point, with the atoms held where r²SCAN+rVV10 left them after a search in PBEsol, and corrected for its size", "program": "VASP 6.6.1, with our DFT code for the band gap and the permittivities, and pydefect 0.10.1 for the correction"}, "notes": ["Charges from +2 to −2 were calculated, in a supercell of 120 atoms whose images lie 9.6 Å apart. There, at one mean-value k-point, away from Γ, VASP relaxed 14 defect structures with PBEsol, and then, with r²SCAN+rVV10, the best at each charge that the defect held. A relaxation stops, often at its first step in the second functional, once it is predicted to gain under 4 meV more in the first or 8 meV in the second, and that gain is counted. One that runs out of steps may have up to 50 meV left. The size correction (after Kumagai and Oba) uses a static permittivity of 4.7 to 5.5 by axis.", "Only the nearest neighbours are listed, so longer bonds may be left out.", "In our tests on nine oxides of Zn, Cd or main-group metals, DD-RSH-CAM's gap was always wider than the measured one, by 0.7 eV on average. So this gap may be too wide, and levels may lie nearer one edge or both than is given.", "The remaining notes are on the crystal's structure and ground state.", "The gap in r²SCAN+rVV10 is typically 20 to 30% too narrow, by our tests."], "caution": "Some of these results are doubtful; see the notes after them.", "structure": {"cell": {"a": 17.462, "b": 7.839, "c": 9.404, "beta": 121.6}, "sites": [["Ca", "8f", 0.1249, 0.2308, 0.2989], ["H", "8f", 0.0745, 0.4044, 0.8511], ["H", "8f", 0.1313, 0.1044, 0.9347], ["H", "8f", 0.1549, 0.4186, 0.6509], ["H", "8f", 0.2298, 0.2237, 0.8866], ["C", "8f", 0.0262, 0.305, 0.5317], ["C", "8f", 0.1146, 0.351, 0.6906], ["C", "8f", 0.1656, 0.1863, 0.7763], ["C", "8f", 0.1886, 0.088, 0.6638], ["O", "8f", 0.0329, 0.2305, 0.419], ["O", "8f", 0.0482, 0.3393, 0.9859], ["O", "8f", 0.1048, 0.4605, 0.7988], ["O", "8f", 0.1152, 0.0805, 0.8193], ["O", "8f", 0.1695, 0.0676, 0.1419], ["O", "8f", 0.2261, 0.1683, 0.5999]], "relaxed_in": "r²SCAN+rVV10", "starting_structure": "a measured one from the Crystallography Open Database"}, "values": {"host_band_gap_eV": 9.11, "stable_charges": [0, -2], "further_charges_may_be_stable": true, "transition_levels": [{"charges": "0/-2", "above_valence_band_eV": 4.66, "below_conduction_band_eV": 4.45}]}, "ground_state": {"method": "r²SCAN+rVV10", "program": "our DFT code", "energy_above_hull_meV_per_atom": 133, "magnetic_order": "none"}, "notes_on_the_results": {"notes": ["VASP then ran DD-RSH-CAM on three of the defect's structures and on the perfect cell, with the atoms held. Those are the states that were stable in r²SCAN or might become so, and the hybrid hasn't tested any other charge. The valence-band top is the perfect cell's highest level, moved by r²SCAN's step from its k-point to the true top, and the gap of 9.1 eV is DD-RSH-CAM's by our DFT code. DD-RSH-CAM's share of exact exchange falls from 100% at short range to 37% at long range, which is the inverse of the crystal's electronic permittivity, and is half way between at 0.3 Å.", "As the Fermi level rises through the gap, the defect's charge goes from 0 to −2. (0/−2) lies 4.66 eV above the valence-band top and 4.45 eV below the conduction-band bottom. It takes more than one electron at once (negative U), and there the charge −1 lies 1.02 eV higher. No positive state was found to be stable in the gap.", "Counting from the valence-band top, the study from r²SCAN+rVV10's energies, in HSE06's gap of 6.3 eV, has (0/−2) at 3.01 eV. That puts (0/−2) 3.30 eV below HSE06's conduction-band bottom.", "At a charge of 0, one C atom nearby moves 1.1 Å towards the site, and then has 2 O at 1.17 Å, and one H and one O have formed a bond of 1.02 Å. At a charge of −2, its 8 nearest O (at first 2.37 to 2.65 Å away) move by 0.1 to 0.4 Å outwards, and its nearest C (at first 2.89 Å away) moves about 0.1 Å outwards.", "At a charge of 0, DD-RSH-CAM leaves a force of 1.9 eV/Å, net of any in the perfect cell, on an atom, so that state might gain up to some tenths of an eV by relaxing.", "The study in r²SCAN has these doubts, which the hybrid hasn't tested. Two or more of the vacancy's holes can bond the anions around it in many ways, and the search began from few of those. In our tests on cations' vacancies a wider one lowered some states by over 1 eV, and changed the stable charges of 25 of 38, mostly by adding a positive one low in the gap. So at the charges that hold that many holes the energy may be too high, and a stable charge or a level may be missing or wrong."], "on_the_method": {"known_error": "This sort of defect wasn't checked systematically, but donors' levels deeper than 0.1 eV were 0.4 eV from measured ones on average, and anion vacancies' 0.2 eV."}}, "run_times": {"this_property": ["Our DFT code, r²SCAN DFPT permittivity and Born charges with their ground state (60 atoms, 24 k-points, further k-points of its own for the field's response): 34 s on 16 vCPUs (Intel Xeon).", "Our DFT code, RPA@r²SCAN dielectric matrix at one q-point with its ground state (60 atoms, 1 k-point, 2,287 empty bands, 100 eV screening cutoff): 2.2 min on 16 vCPUs (Intel Xeon).", "Our DFT code, DD-RSH-CAM single point (60 atoms, 16 k-points): 2.5 min on 16 vCPUs (AMD EPYC).", "Our DFT code, r²SCAN single point, 2 runs (60 atoms): 9 s (24 k-points) and 16 s (72 k-points) on 16 vCPUs (AMD EPYC).", "Our DFT code, r²SCAN single point with band energies, 4 runs (60 atoms): from 12 s (24 k-points, bands at 15 k-points) to 33 s (24 k-points, bands at 64 k-points) on 16 vCPUs, summing to 75 s.", "Our DFT code, HSE06 single point (60 atoms, 16 k-points): 1.9 min on 16 vCPUs (AMD EPYC).", "Our DFT code, r²SCAN DFPT Γ-point phonons, permittivity and Born charges with their ground state (60 atoms, 24 k-points, further k-points of its own for the field's response): 5.1 min on 16 vCPUs (Intel Xeon).", "pydefect, finite-size charge corrections, 15 runs: 2 to 4 s each on 4 vCPUs (AMD EPYC), summing to 40 s.", "Its runs, timed or not, include those on the perfect crystal, and the semilocal search for the defect's structures."]}}